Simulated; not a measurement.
{"formula": "CaTi2O5", "space_group": "C2", "property": "dielectric response", "method": {"name": "r²SCAN perturbation theory, at 0 K", "program": "dft"}, "notes": ["The indices and the reflectance, at normal incidence, hold well below the gap and above the vibrations, and the polarisability is by Clausius and Mossotti's relation. A single permittivity is a mean over directions, and the single index and the reflectance follow from the mean electronic permittivity. The principal indices are listed lowest first, and the birefringence is their spread.", "Tensors have x along a and y in the plane of a and b, and a Born tensor is that of the atom at its site's listed position, with a row for each direction of the field. An element's sites are numbered in the structure's order.", "The listed frequencies are harmonic, at Γ and transverse, with each degenerate set given once, and a negative one is imaginary. Stability away from Γ wasn't calculated.", "The remaining notes are on the crystal's structure and ground state.", "The gap in r²SCAN is typically 20 to 30% too narrow, by our tests."], "caution": "Some of these results are doubtful; see the notes after them.", "structure": {"cell": {"a": 16.836, "b": 3.795, "c": 9.074, "beta": 100.66}, "sites": [["Ca", "2a", 0, 0, 0], ["Ca", "4c", 0.1613, 0.9964, 0.5229], ["Ti", "4c", 0.0404, 0.5142, 0.7061], ["Ti", "4c", 0.1551, 0.494, 0.1916], ["Ti", "4c", 0.2075, 0.4923, 0.8706], ["O", "2b", 0, 0.494, 0.5], ["O", "4c", 0.0448, 0.993, 0.7195], ["O", "4c", 0.0447, 0.4928, 0.1776], ["O", "4c", 0.1135, 0.4931, 0.9359], ["O", "4c", 0.1568, 0.4947, 0.6751], ["O", "4c", 0.1696, 0.9937, 0.1654], ["O", "4c", 0.1956, 0.4951, 0.3889], ["O", "4c", 0.2376, 0.993, 0.8936]], "relaxed_in": "r²SCAN", "starting_structure": "a guess, made by putting other elements into another crystal's structure, and relaxing or resizing it with learned potentials"}, "values": {"static_permittivity": null, "electronic_permittivity": 4.88, "ionic_permittivity": null, "refractive_index": 2.21, "principal_refractive_indices": [2.143, 2.171, 2.309], "birefringence": 0.166, "reflectance_below_the_gap": 0.142, "electronic_polarisability_Å3_per_formula_unit": 12.8, "static_permittivity_tensor": null, "electronic_permittivity_tensor": [[4.69, 0, 0.05], [0, 5.33, 0], [0.05, 0, 4.62]], "born_charges_e": [{"site": "Ca1", "mean": 2.78, "tensor": [[2.85, 0, 0.23], [0, 2.58, 0], [-0.19, 0, 2.91]]}, {"site": "Ca2", "mean": 2.62, "tensor": [[2.38, 0, -0.29], [0.04, 2.61, -0.02], [-0.17, 0, 2.88]]}, {"site": "Ti1", "mean": 6.08, "tensor": [[5.11, 0.13, -0.09], [0.08, 7.72, 0.12], [0.58, 0.27, 5.42]]}, {"site": "Ti2", "mean": 5.29, "tensor": [[5.05, 0.02, 0.06], [-0.02, 6.14, 0], [-0.14, 0, 4.68]]}, {"site": "Ti3", "mean": 4.74, "tensor": [[4.93, -0.03, 0.57], [0.01, 4.96, -0.03], [0.08, -0.02, 4.34]]}, {"site": "O1", "mean": -2.8, "tensor": [[-1.22, 0, -0.73], [0, -1.43, 0], [-0.9, 0, -5.75]]}, {"site": "O2", "mean": -3.1, "tensor": [[-1.54, -0.09, 0.05], [-0.04, -6.36, -0.08], [-0.08, -0.19, -1.41]]}, {"site": "O3", "mean": -2.77, "tensor": [[-4.96, 0.06, 0.62], [0.1, -1.62, -0.07], [0.78, -0.03, -1.72]]}, {"site": "O4", "mean": -2.45, "tensor": [[-3.18, 0.01, 0.03], [-0.01, -1.32, 0], [0.16, 0.02, -2.86]]}, {"site": "O5", "mean": -2.46, "tensor": [[-2.61, 0.06, -0.58], [0.07, -1.7, 0.02], [-0.7, 0, -3.08]]}, {"site": "O6", "mean": -2.91, "tensor": [[-2.32, 0, 0.31], [-0.01, -5.14, 0], [0.33, 0, -1.28]]}, {"site": "O7", "mean": -2.29, "tensor": [[-1.59, 0, -0.35], [0, -1.72, 0.01], [-0.32, 0, -3.56]]}, {"site": "O8", "mean": -2.74, "tensor": [[-2.09, 0.01, -0.07], [-0.01, -4.14, 0], [0.02, 0.01, -1.99]]}], "infrared_active_frequencies_cm-1": [-82, -25, 89, 111, 113, 116, 127, 127, 132, 144, 153, 155, 168, 179, 183, 183, 193, 197, 204, 212, 218, 229, 232, 237, 244, 254, 255, 267, 270, 278, 282, 293, 309, 317, 318, 327, 332, 332, 338, 354, 357, 357, 364, 389, 421, 434, 434, 446, 461, 467, 481, 493, 499, 502, 502, 512, 525, 550, 597, 636, 643, 647, 661, 721, 739, 771, 791, 837, 850], "permittivity_that_each_adds": null, "other_optical_frequencies_cm-1": [], "highest_polar_longitudinal_frequency_cm-1": 886}, "ground_state": {"method": "r²SCAN", "program": "dft", "energy_above_hull_meV_per_atom": 44, "magnetic_order": "none"}, "notes_on_the_results": {"notes": ["The static permittivity is too unsure to count as a result. A vibration at Γ is imaginary, at 82i cm⁻¹, so in r²SCAN the crystal would distort, unless zero-point motion or heat holds it. The ions' response holds only at a minimum. Moving the atoms along the vibration at 82i cm⁻¹ would lower the space group to P1. From the electrons and the real vibrations alone, the static permittivity would be 45.9 along b, and from 22.4 to 44.0 in the plane of a and c, with a mean of 37.4. That leaves out a polar vibration that came out imaginary or at zero, so a real crystal's value may be far higher for a field along that vibration's dipole.", "The lowest optical vibration's kinetic energy is 72% Ca, 17% O and 12% Ti, and the highest one's 87% O and 13% Ti.", "By site, the lowest vibration's kinetic energy is 64% Ca1.", "The remaining notes are on the crystal's structure and ground state.", "The crystal lies 44 meV per atom above another structure of this formula, one built by analogy with a form of CaGe₂O₅, in space group Pbam."], "on_the_method": {"known_error": "In our tests against measurements, in r²SCAN, electronic permittivities under 5, in transition metals' compounds, were typically 10% off (4 crystals)."}}, "run_times": {"this_property": ["r²SCAN DFPT Γ-point phonons, permittivity and Born charges with their ground state (24 atoms, 36 k-points, further k-points of its own for the field's response): 81 s on 16 vCPUs (AMD EPYC)."]}}